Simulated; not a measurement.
{"formula": "NaSbTe2", "space_group": "R-3m", "property": "relaxed structure and formation energy", "method": {"name": "r²SCAN+rVV10", "program": "dft", "known_error": "On compounds with a large volume per atom in our tests, it missed measured formation enthalpies by 0.06 eV per atom and volumes by 1.7% on average. Its competing phases and elements may have used any of our builds. Put on one zero, their energies agreed within 0.13 meV per atom in nine of ten, but about one magnetic run in fifty ended in another state."}, "notes": ["A learned potential took the relaxation's first steps, and DFT finished it. No distortion of lower symmetry was looked for, except any that an order of spins or orbitals brings, so the crystal may be unstable against one.", "The values with spin–orbit coupling rest on a further run, with no atom moved. All the others leave it out.", "The hull is built from a list of measured and predicted phases of these elements, in the same method. Most of those were relaxed by a learned potential and then loosely by DFT, which in a few left the potential's cell as it was.", "The formation energy is relative to bcc Na, rhombohedral Sb and trigonal Te.", "The relaxed crystal is itself among the listed phases, one from the Materials Project.", "Without spin–orbit coupling, a narrow gap in r²SCAN+rVV10 of a compound of Sb, Te, Hg or Tl can be too wide as well as too narrow.", "With spin–orbit coupling a gap in r²SCAN+rVV10 is usually too narrow, so it needn't be nearer the real one than the gap without."], "values": {"formation_energy_eV_per_atom": -0.532, "energy_above_hull_meV_per_atom": 0, "cohesive_energy_eV_per_atom": 2.77, "band_gap_eV": 0.98, "gap_is_direct": false, "least_direct_gap_eV": 1.24, "density_g_per_cm3": 5.36, "volume_Å3_per_atom": 31.0, "magnetic_order": "none", "formation_energy_with_spin_orbit_eV_per_atom": -0.522, "band_gap_with_spin_orbit_eV": 0.8, "least_direct_gap_with_spin_orbit_eV": 0.97, "dimensions_of_bonding": 3, "is_polar": false, "nearest_neighbours_Å": {"Sb–Te": 3.08, "Na–Te": 3.21}, "neighbours": {"Na": "6 Te at 3.21 Å [NaTe₆ octahedron, angles 86 to 94°]", "Sb": "6 Te at 3.08 Å [SbTe₆ octahedron]", "Te": "3 Sb at 3.08 Å and 3 Na at 3.21 Å"}, "lowest_mixture_of_other_formulas": [{"formula": "Na3SbTe3", "space_group": "P2_13", "share_of_atoms": 0.583, "formation_energy_eV_per_atom": -0.768, "structure_is_from": "the Materials Project"}, {"formula": "Sb2Te3", "space_group": "R-3m", "share_of_atoms": 0.417, "formation_energy_eV_per_atom": -0.128, "structure_is_from": "the Materials Project"}], "energy_above_that_mixture_meV_per_atom": -30}, "measured": ["Measured on NaSbTe2 (alloy, Fm-3m): band gap 0.47 eV.", "Measured on NaSbTe2 (cubic, Fm-3m): density 5.24 g/cm³ (X-ray density, metastable, quenched).", "Measured on NaSbTe2 (cubic, Fm-3m): density 5.24 g/cm³ (calculated from lattice parameters; quenched, metastable)."], "structure": {"cell": {"a": 4.373, "c": 22.466}, "sites": [["Na", "3a", 0, 0, 0], ["Sb", "3b", 0, 0, 0.5], ["Te", "6c", 0, 0, 0.2452]], "relaxed_in": "r²SCAN+rVV10", "before_relaxation": {"source": "a calculated one from the Materials Project", "space_group": "R-3m", "cell": {"a": 4.401, "c": 22.687}, "sites": [["Na", "3a", 0, 0, 0], ["Sb", "3b", 0, 0, 0.5], ["Te", "6c", 0, 0, 0.2441]]}}, "notes_on_the_results": {"notes": ["Through its 6 Te, Na shares edges with 6 Na and 6 Sb, and corners with 6 Sb. Through its 6 Te, Sb shares edges with 6 Na and 6 Sb, and corners with 6 Na.", "Another structure of this formula, one built by analogy with a form of NaSbS₂, in space group C2/c, lies 7 meV per atom above the crystal.", "No moments survive from a start with parallel spins.", "The band gap is indirect, from a point near k = (0.1, 0.03, 1.22) to the zone-boundary point k = (0, 0, 1.5). At their nearest, the two edges' k-points lie 0.22 Å⁻¹ apart. The least direct gap lies at the zone-boundary point k = (0, 0, 1.5). Here k is in the reciprocal axes of the conventional cell."]}, "run_times": {"relaxation_and_ground_state": ["r²SCAN+rVV10 single point, 3 runs (4 atoms): from 3 s (338 k-points) to 7 s (75 k-points, spin-polarised) on 4 vCPUs, summing to 14 s.", "r²SCAN+rVV10 relaxation (4 atoms, 75 k-points, 5 steps): 6 s on 4 vCPUs (Intel Xeon 6975P-C).", "r²SCAN+rVV10 single point with band energies, 3 runs (4 atoms, 196 k-points): from 5 s (bands at 30 k-points) to 9 s (bands at 99 k-points) on 4 vCPUs (Intel Xeon), summing to 22 s.", "r²SCAN+rVV10+SOC single point with band energies (4 atoms, 108 k-points, bands at 10 k-points): 9 s on 4 vCPUs (Intel Xeon Platinum 8488C).", "r²SCAN+rVV10+SOC single point with band energies (4 atoms, 108 k-points, with a search for the band edges over many further k-points): 10 s on 16 vCPUs (AMD EPYC).", "Together these used 6.1 vCPU-minutes."]}}